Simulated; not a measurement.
{"material": "amorphous SiO₂/largely crystalline HfO₂ with an oxide layer of 75% P and 25% Ta", "family": "dipole layers between amorphous silica and largely crystalline hafnia", "design": {"dopant": "Ta", "codopant": "P", "share": 75}, "added_cations_1e14_per_cm2": {"P": 5.44, "Ta": 1.81}, "method": "Learned potentials made this structure. NEP89 quenched the two films, and PET-MAD relaxed them, and then, with every mass set to 25 u, melted the middle of the stack at 5000 K, held it at 3200 K for 4.5 ps, cooled it to 1400 K in 9 ps and then to 100 K, and relaxed it. r²SCAN at 500 eV (PAW, Γ point, dipole correction) then relaxed it for up to 12 steps, towards 0.12 eV/Å. Atoms tagged 0 stayed where the potentials put them, and those tagged 2 moved as one body. The undoped stacks' and crystalline oxides' values were calculated beforehand in the DFT code, with the same PAW files. A threshold shift is the vacuum step of a blank, which is the same stack with a layer of HfO₂, less this stack's. In trials with P alone, no chain of bonds joined the silica to the hafnia in 3 of 16 cells. The shift of such a cell is that of two separate faces with the oxide between them, and not of a bonded gate stack.", "check_against_measurements": "This method missed its check: for six elements, differences between mean shifts were 0.32 V off, where 0.25 was allowed and predicting no change gives 0.44. That supports a large change's direction, and not its size. The other quantities are unchecked.", "limits": "There is no silicon channel, gate metal or fixed charge, and the layer was put at the interface by hand. The potentials have no explicit long-range electrostatics. PET-MAD's energies favour large dipoles more than r²SCAN's do, so it probably exaggerates differences between layers. The slab's free faces can set its gap. The melt's height is fixed by an assumed volume for each oxide, which the added thickness mostly repeats.", "note": "This is one small glass. Its step scatters from glass to glass by 0.6 to 1.2 V, depending on the layer, so only the mean of many is a prediction. A state's shares are as the DFT code divides it among the atoms, and another division would give other shares.", "zero_of_the_shifts": "The blank only adds HfO₂ to HfO₂, which should shift nothing, yet its vacuum step lies 0.26 ± 0.05 V from that of the stack with no layer, for an unknown cause. So the zero of these shifts is unsure by about that much, and those from the blank were mostly more negative than the measured ones.", "r2SCAN": {"vacuum_step_hafnia_less_silica_eV": -1.318, "slab_gap_eV": 4.471, "highest_filled_state_shares": {"Si": 0.0, "O": 0.96, "Hf": 0.03, "P": 0.0, "Ta": 0.01}, "lowest_empty_state_shares": {"Si": 0.0, "O": 0.39, "Hf": 0.57, "P": 0.0, "Ta": 0.03}, "threshold_shift_V": 0.051, "largest_force_left_eV_per_angstrom": 0.069, "dopants": {"P": {"effective_coordination_number": 3.9, "oxygen_bond_angstrom": 1.533, "share_of_its_oxygens_on_Si": 0.17, "share_of_its_oxygens_on_Hf": 0.7}, "Ta": {"effective_coordination_number": 4.06, "oxygen_bond_angstrom": 1.897, "share_of_its_oxygens_on_Si": 0.12, "share_of_its_oxygens_on_Hf": 0.62}}, "Si_O_Si_bridges": 45, "oxygens_on_one_Si": 6, "O_O_bonds": 0}, "structure_from_the_learned_potentials": {"cell_angstrom": [10.5, 10.5, 30.0], "elements": "Si O Si O O O O O O Si O O Si O O O Si O O O Si O O O Si O O O O O Si O Si Si Si Si Si Si O O O O O Si Si O O O Si O O Si O Si Si O O Si O Si O O O O Si O O O O O Si O O O O Hf O O O O Hf O O Hf O Hf Hf O O O O O Hf O Hf O Hf O Hf Hf Hf O Hf O Hf O Hf O Hf O O Hf O O Hf O Hf O O O O O O Hf Hf Hf Hf O O O O Hf O O O O O O O O O Hf O O O O P O O P O O P O O P O O O O Ta O O O Ta P P O O O O O", "tags": "1101011001111011100000001111101011110001110010010010100110011011100100011222211212221212111121121112121222112221121122111211122112222222111122121111111111111111111111111111", "positions_angstrom": [[8.177, 5.314, 11.147], [10.239, 2.167, 11.613], [9.562, 9.841, 6.377], [0.504, 7.243, 11.729], [8.583, 8.67, 5.769], [9.526, 4.477, 10.765], [1.315, 8.986, 13.798], [3.155, 3.699, 7.932], [9.185, 4.072, 5.673], [2.983, 4.968, 11.319], [4.315, 8.111, 9.816], [0.279, 9.535, 11.273], [7.964, 7.712, 9.481], [2.905, 9.26, 7.665], [3.063, 9.98, 10.456], [5.672, 3.206, 9.722], [2.949, 8.858, 9.221], [1.441, 1.63, 7.368], [7.373, 2.01, 5.852], [2.531, 6.176, 7.382], [7.741, 3.559, 6.304], [5.068, 5.57, 7.662], [2.299, 7.861, 5.442], [6.284, 1.317, 8.124], [0.275, 8.622, 12.651], [1.125, 2.98, 9.61], [9.582, 7.903, 9.403], [4.152, 3.947, 11.699], [8.372, 0.074, 11.68], [8.574, 0.166, 7.394], [7.051, 9.616, 11.95], [7.752, 3.458, 7.959], [4.334, 9.154, 11.119], [6.948, 2.512, 9.008], [5.629, 3.497, 11.308], [8.715, 1.623, 11.565], [7.122, 0.737, 6.867], [2.515, 6.272, 5.765], [0.587, 4.054, 7.388], [1.324, 3.355, 17.643], [8.054, 2.277, 12.96], [3.256, 5.471, 9.804], [2.121, 0.061, 5.464], [1.067, 1.28, 5.799], [8.182, 7.442, 13.428], [4.037, 5.784, 5.288], [10.129, 0.573, 5.465], [1.627, 7.98, 9.433], [3.575, 5.255, 8.217], [0.416, 9.106, 6.889], [6.876, 4.456, 11.635], [7.108, 8.424, 6.468], [8.498, 6.25, 12.403], [5.492, 5.781, 6.102], [1.964, 9.177, 6.339], [7.368, 8.627, 10.613], [5.583, 10.09, 11.353], [1.657, 3.068, 8.104], [7.347, 8.009, 8.028], [0.333, 3.52, 10.913], [7.722, 6.138, 9.838], [6.373, 9.893, 6.309], [4.121, 8.38, 12.598], [1.527, 4.353, 11.656], [0.338, 8.155, 10.358], [0.985, 2.749, 5.09], [1.237, 5.369, 5.217], [7.983, 2.121, 10.194], [6.233, 7.219, 5.836], [6.572, 4.59, 5.776], [0.334, 4.105, 5.787], [6.934, 8.363, 13.019], [9.538, 4.615, 16.917], [2.335, 8.18, 23.089], [0.572, 3.246, 24.905], [4.084, 7.066, 23.376], [5.829, 5.659, 22.89], [0.627, 1.602, 21.311], [3.809, 9.775, 20.692], [7.588, 0.439, 24.841], [6.066, 5.333, 20.811], [4.08, 3.25, 24.903], [0.578, 0.437, 24.847], [4.077, 1.815, 23.378], [3.093, 7.198, 14.627], [0.584, 7.063, 23.383], [7.491, 7.814, 19.202], [7.576, 3.249, 24.9], [4.797, 7.114, 16.773], [9.282, 6.609, 19.172], [0.77, 9.658, 20.641], [3.25, 6.154, 12.407], [9.326, 4.399, 24.478], [7.738, 4.294, 20.654], [2.189, 5.729, 20.682], [2.322, 0.403, 22.893], [9.453, 0.466, 20.68], [8.876, 9.092, 20.013], [9.38, 5.37, 20.819], [2.326, 4.398, 24.478], [2.169, 0.49, 20.592], [5.828, 2.93, 23.083], [4.216, 8.049, 19.603], [4.076, 5.69, 24.844], [0.574, 1.812, 23.376], [4.09, 8.498, 24.904], [5.815, 0.217, 20.795], [7.568, 6.784, 21.208], [5.829, 4.4, 24.472], [7.583, 8.499, 24.902], [5.834, 8.183, 23.081], [1.461, 7.934, 15.451], [2.981, 2.643, 19.448], [9.327, 5.659, 22.897], [0.244, 8.097, 19.4], [4.056, 6.82, 21.256], [9.337, 9.651, 24.474], [9.337, 8.18, 23.089], [0.499, 6.928, 21.233], [0.626, 4.504, 20.469], [7.567, 1.127, 21.217], [0.588, 8.496, 24.91], [4.26, 1.778, 21.186], [5.945, 2.588, 16.647], [9.728, 2.623, 17.528], [7.579, 1.815, 23.372], [5.836, 9.648, 24.473], [10.415, 9.696, 18.1], [7.817, 2.422, 17.041], [5.831, 0.406, 22.89], [7.575, 5.691, 24.85], [7.584, 7.066, 23.377], [4.08, 0.439, 24.846], [2.325, 2.927, 23.093], [9.332, 0.406, 22.886], [2.32, 5.654, 22.894], [6.112, 8.887, 20.289], [0.048, 6.579, 14.993], [1.809, 9.642, 16.467], [4.421, 9.388, 18.041], [0.578, 5.688, 24.855], [2.335, 9.648, 24.478], [5.764, 6.584, 19.285], [9.326, 2.933, 23.084], [9.378, 8.522, 13.445], [6.167, 2.449, 14.641], [6.646, 1.726, 13.404], [6.908, 9.323, 17.786], [1.93, 0.546, 18.533], [4.197, 3.097, 20.336], [3.853, 4.274, 21.23], [7.609, 6.837, 17.253], [2.722, 3.619, 18.08], [5.453, 3.479, 19.61], [5.734, 2.146, 12.212], [5.665, 10.218, 17.732], [3.852, 3.165, 17.178], [7.966, 6.779, 14.908], [6.665, 0.231, 13.482], [0.286, 1.134, 16.635], [6.125, 6.371, 15.922], [5.525, 0.543, 16.457], [0.357, 7.365, 17.3], [5.297, 6.498, 13.969], [9.422, 6.367, 16.51], [1.001, 0.024, 17.423], [3.988, 7.058, 13.409], [2.251, 7.461, 19.417], [5.774, 0.841, 18.846], [9.512, 1.783, 19.22], [6.034, 4.593, 16.282], [2.912, 4.975, 18.758]]}, "structure_after_r2SCAN": {"cell_angstrom": [10.5, 10.5, 30.0], "elements": "Si O Si O O O O O O Si O O Si O O O Si O O O Si O O O Si O O O O O Si O Si Si Si Si Si Si O O O O O Si Si O O O Si O O Si O Si Si O O Si O Si O O O O Si O O O O O Si O O O O Hf O O O O Hf O O Hf O Hf Hf O O O O O Hf O Hf O Hf O Hf Hf Hf O Hf O Hf O Hf O Hf O O Hf O O Hf O Hf O O O O O O Hf Hf Hf Hf O O O O Hf O O O O O O O O O Hf O O O O P O O P O O P O O P O O O O Ta O O O Ta P P O O O O O", "tags": "1101011001111011100000001111101011110001110010010010100110011011100100011222211212221212111121121112121222112221121122111211122112222222111122121111111111111111111111111111", "positions_angstrom": [[8.188, 5.367, 11.154], [10.241, 2.241, 11.627], [9.562, 9.841, 6.377], [0.51, 7.327, 11.727], [8.583, 8.67, 5.769], [9.543, 4.544, 10.765], [1.285, 9.175, 13.722], [3.155, 3.699, 7.932], [9.185, 4.072, 5.673], [2.994, 5.036, 11.31], [4.356, 8.163, 9.818], [0.275, 9.595, 11.153], [8.001, 7.739, 9.465], [2.905, 9.26, 7.665], [3.082, 10.04, 10.406], [5.667, 3.249, 9.708], [2.975, 8.873, 9.22], [1.441, 1.63, 7.368], [7.373, 2.01, 5.852], [2.531, 6.176, 7.382], [7.741, 3.559, 6.304], [5.068, 5.57, 7.662], [2.299, 7.861, 5.442], [6.284, 1.317, 8.124], [0.27, 8.748, 12.574], [1.122, 3.012, 9.612], [9.623, 7.867, 9.351], [4.179, 4.048, 11.718], [8.388, 0.166, 11.717], [8.574, 0.166, 7.394], [7.08, 9.695, 11.899], [7.752, 3.458, 7.959], [4.36, 9.247, 11.086], [6.935, 2.527, 9.007], [5.634, 3.565, 11.292], [8.714, 1.713, 11.577], [7.122, 0.737, 6.867], [2.515, 6.272, 5.765], [0.587, 4.054, 7.388], [1.216, 3.76, 17.522], [8.049, 2.38, 12.955], [3.261, 5.502, 9.788], [2.121, 0.061, 5.464], [1.067, 1.28, 5.799], [8.189, 7.56, 13.369], [4.037, 5.784, 5.288], [10.129, 0.573, 5.465], [1.677, 7.965, 9.44], [3.575, 5.255, 8.217], [0.416, 9.106, 6.889], [6.891, 4.506, 11.628], [7.108, 8.424, 6.468], [8.499, 6.32, 12.403], [5.492, 5.781, 6.102], [1.964, 9.177, 6.339], [7.471, 8.718, 10.579], [5.625, 10.171, 11.292], [1.657, 3.068, 8.104], [7.347, 8.009, 8.028], [0.347, 3.579, 10.914], [7.712, 6.189, 9.855], [6.373, 9.893, 6.309], [4.103, 8.515, 12.568], [1.544, 4.41, 11.652], [0.361, 8.172, 10.315], [0.985, 2.749, 5.09], [1.237, 5.369, 5.217], [7.982, 2.167, 10.19], [6.233, 7.219, 5.836], [6.572, 4.59, 5.776], [0.334, 4.105, 5.787], [6.914, 8.459, 12.968], [9.427, 4.991, 16.922], [2.25, 8.644, 22.955], [0.487, 3.71, 24.77], [3.999, 7.53, 23.241], [5.745, 6.124, 22.756], [0.543, 2.068, 21.172], [3.73, 10.282, 20.563], [7.503, 0.904, 24.707], [5.959, 5.819, 20.676], [3.995, 3.714, 24.768], [0.494, 0.901, 24.712], [3.993, 2.279, 23.243], [3.013, 7.313, 14.53], [0.499, 7.527, 23.248], [7.406, 8.294, 19.074], [7.491, 3.713, 24.766], [4.747, 7.516, 16.543], [9.197, 7.061, 19.005], [0.704, 10.14, 20.476], [3.243, 6.285, 12.321], [9.241, 4.863, 24.343], [7.636, 4.773, 20.545], [2.096, 6.169, 20.553], [2.237, 0.867, 22.758], [9.38, 0.909, 20.559], [8.817, 9.546, 19.874], [9.281, 5.839, 20.685], [2.241, 4.862, 24.343], [2.082, 0.99, 20.425], [5.743, 3.395, 22.948], [4.13, 8.541, 19.546], [3.992, 6.154, 24.709], [0.489, 2.277, 23.241], [4.005, 8.962, 24.77], [5.74, 0.732, 20.635], [7.482, 7.257, 21.065], [5.744, 4.864, 24.337], [7.499, 8.963, 24.768], [5.75, 8.647, 22.946], [1.488, 8.207, 15.42], [2.876, 3.086, 19.34], [9.242, 6.123, 22.762], [0.187, 8.548, 19.267], [4.002, 7.258, 21.141], [9.252, 10.115, 24.339], [9.252, 8.645, 22.954], [0.4, 7.388, 21.098], [0.531, 4.965, 20.37], [7.492, 1.605, 21.067], [0.504, 8.96, 24.775], [4.187, 2.264, 21.058], [5.865, 2.904, 16.568], [9.658, 2.967, 17.35], [7.494, 2.279, 23.237], [5.752, 10.112, 24.338], [10.365, 10.087, 17.916], [7.739, 2.738, 16.932], [5.746, 0.87, 22.756], [7.49, 6.156, 24.715], [7.499, 7.53, 23.242], [3.996, 0.904, 24.711], [2.24, 3.391, 22.958], [9.248, 0.87, 22.751], [2.235, 6.119, 22.76], [6.047, 9.398, 20.18], [0.014, 6.926, 15.013], [1.775, 10.009, 16.308], [4.34, 9.758, 17.909], [0.493, 6.152, 24.72], [2.25, 10.112, 24.343], [5.672, 7.08, 19.155], [9.241, 3.397, 22.95], [9.354, 8.665, 13.326], [6.155, 2.697, 14.562], [6.627, 1.846, 13.4], [6.826, 9.766, 17.654], [1.874, 0.952, 18.36], [4.102, 3.567, 20.198], [3.761, 4.742, 21.095], [7.535, 7.277, 17.16], [2.615, 4.034, 17.943], [5.358, 3.936, 19.47], [5.738, 2.201, 12.167], [5.554, 10.61, 17.563], [3.737, 3.556, 17.058], [7.96, 6.974, 14.871], [6.636, 0.358, 13.53], [0.253, 1.513, 16.441], [6.09, 6.667, 15.834], [5.386, 0.878, 16.268], [0.398, 7.711, 17.272], [5.258, 6.617, 13.894], [9.376, 6.747, 16.541], [0.96, 0.408, 17.242], [3.95, 7.179, 13.349], [2.195, 7.912, 19.339], [5.646, 1.295, 18.636], [9.476, 2.164, 19.052], [5.975, 4.909, 16.298], [2.794, 5.401, 18.611]]}, "run_times": ["melt and quench of 2 cells with the learned potential PET-MAD, 64 runs (172 atoms): 2,113 to 5,304 s each on 4 vCPUs (AMD EPYC, Intel Xeon).", "r²SCAN relaxation, 128 runs (172 atoms): 117 to 1,075 s each on 16 vCPUs (AMD EPYC, Intel Xeon).", "HSE06 single point, 4 runs (172 atoms): 440 to 732 s each on 16 vCPUs (AMD EPYC, Intel Xeon)."]}